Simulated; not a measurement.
{"formula": "Mg2Ir2B", "space_group": "Cmmm", "property": "Bader charges", "method": {"name": "r²SCAN, with Bader's analysis of the density", "program": "our DFT code", "known_error": "In our tests on over 100 crystals, our DFT code's and VASP's mean charges of an element differed by 0.01 e in the median, and by about 0.3 e at most, in perchlorates, where our DFT code's match a calculation with all the electrons."}, "notes": ["A Bader charge is not an oxidation state: in a salt it's usually smaller, and in an alloy it also counts how the atoms share the space.", "Our own script averages the atoms' charges, and gives any maximum of the density on a bond between two like atoms of a non-metal or metalloid to those atoms.", "Electrons between the atoms, as in an electride, count as an atom's unless the density has a maximum there.", "The values leave out spin–orbit coupling."], "caution": "The crystal's structure or ground state is in some doubt; see the notes after the results.", "structure": {"cell": {"a": 5.777, "b": 8.335, "c": 2.971}, "sites": [["Mg", "4i", 0, 0.2871, 0], ["Ir", "4h", 0.2444, 0, 0.5], ["B", "2a", 0, 0, 0]], "relaxed_in": "r²SCAN", "starting_structure": "a calculated one from the Open Quantum Materials Database"}, "values": {"mean_charges_e": {"Mg": 1.61, "Ir": -1.58, "B": -0.06}, "mean_basin_volumes_Å3": {"Mg": 5.6, "Ir": 26.1, "B": 8.1}}, "ground_state": {"method": "r²SCAN", "program": "our DFT code", "energy_above_hull_meV_per_atom": 44, "magnetic_order": "none"}, "notes_on_the_results": {"notes": ["The remaining notes are on the crystal's structure and ground state.", "The crystal's relaxation began in space group Pbam with 10 atoms in the primitive cell, and ended within 0.03 Å of the higher symmetry of space group Cmmm.", "The crystal lies 44 meV per atom above another structure of this formula, one built by analogy with a form of Mg₂Ir₂Ge, in space group Immm."]}, "run_times": {"this_property": ["Our DFT code, r²SCAN single point with Bader charges (5 atoms, 1,152 k-points): 18 s on 4 vCPUs (AMD EPYC)."]}}